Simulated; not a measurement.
{"formula": "CaZnIrO5", "space_group": "C2/c", "property": "effective masses", "method": {"name": "r²SCAN without spin–orbit coupling or phonons, as the bare bands' conductivity masses, averaged over each edge's carriers at 300 K", "program": "The DFT code and BoltzTraP2 26.3.1", "known_error": "We have no test on magnets, whose masses depend strongly on the functional."}, "notes": ["A carrier's mass is the harmonic mean over directions.", "The distance to the next band is the least at one k-point, among the states within 0.1 eV of the edge.", "Spin–orbit coupling on its heavy atoms can change the masses markedly.", "The moments are held in their order, which a real crystal may have lost at 300 K. Another order, even of nearly the same energy, can halve or double a heavy mass.", "The remaining notes are on the crystal's structure and ground state.", "The ground state's band edges weren't searched for again with spin–orbit coupling, so its gap with that may be too wide. The ground state's two gaps alone don't show whether spin–orbit coupling has inverted the bands.", "With spin–orbit coupling a gap in r²SCAN is usually too narrow, unless the bands are inverted, so it needn't be nearer the real one than the gap without.", "The magnetic orders were compared without spin–orbit coupling, which is strong on Ir, and can change which is lowest.", "r²SCAN can choose the wrong magnetic order, or give one to a crystal that really has none."], "caution": "Some of these results are doubtful; see the notes after them.", "structure": {"cell": {"a": 6.428, "b": 9.24, "c": 7.143, "beta": 111.55}, "sites": [["Ca", "4e", 0, 0.3434, 0.25], ["Zn", "4e", 0, 0.6863, 0.25], ["Ir", "4a", 0, 0, 0], ["O", "4e", 0, 0.0808, 0.25], ["O", "8f", 0.1131, 0.1871, 0.6022], ["O", "8f", 0.1946, 0.4453, 0.9433]], "relaxed_in": "r²SCAN", "starting_structure": "a calculated one from the Alexandria database"}, "values": {"electron_mass_mₑ": 2.1, "electron_masses_by_direction_mₑ": {"at 4° from c": 0.98, "along b": 3.7, "at 4° from the normal to the bc plane": 6.0}, "electron_density_of_states_mass_mₑ": 2.4, "effective_density_of_conduction_states_at_300_K_per_cm3": 9.3e+19, "distance_to_the_next_conduction_band_of_its_spin_eV": 0.07, "hole_mass_mₑ": 2.9, "hole_masses_by_direction_mₑ": {"at 8° from c": 1.9, "at 8° from the normal to the bc plane": 2.1, "along b": 26}, "hole_density_of_states_mass_mₑ": 5.7, "effective_density_of_valence_states_at_300_K_per_cm3": 3.4e+20, "distance_to_the_next_valence_band_of_its_spin_eV": 0.0}, "ground_state": {"method": "r²SCAN", "program": "dft", "energy_above_hull_meV_per_atom": 42, "magnetic_order": "antiferromagnetic"}, "notes_on_the_results": {"notes": ["Two bands of one spin meet at the valence top, to within 5 meV.", "The gap of these bands, 0.39 eV, is well under HSE06's, 1.43, but HSE06 can overstate the gaps of such compounds, so either may be the nearer.", "The real crystal may be a metal, without these band edges.", "The magnetic cell is twice as large as the crystal's primitive cell. That folds the bands, so the next band can be the same one, brought from another wavevector.", "The remaining notes are on the crystal's structure and ground state.", "Without a U, the gap in r²SCAN of a compound with moments on an open d shell can be several times too narrow."]}, "run_times": {"this_property": ["r²SCAN single point with band energies, 6 runs (32 atoms, 96 k-points, spin-polarised): from 19 s (bands at 1 k-point) to 3.0 min (bands at 320 k-points) on 16 vCPUs (AMD EPYC), summing to 9.2 min.", "BoltzTraP2, band interpolation and Boltzmann transport (32 atoms, 20 bands, 565 irreducible k-points): 9 s on 4 vCPUs (Intel Xeon).", "Together these used 2.5 vCPU-hours."]}}